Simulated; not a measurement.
{"formula": "Sr3Ir2Ga4", "space_group": "C2/m", "property": "relaxed structure and formation energy", "method": {"name": "r²SCAN", "program": "our DFT code", "known_error": "On alloys and other crystals with few anions or none in our tests, it missed measured formation enthalpies by 0.05 eV per atom and volumes by 1.5% on average. Its competing phases and elements may have used any of our builds. Put on one zero, their energies agreed within 0.13 meV per atom in nine of ten, but about one magnetic run in fifty ended in another state."}, "notes": ["A learned potential took the relaxation's first steps, and DFT finished it. No distortion of lower symmetry was looked for, except any that an order of spins or orbitals brings, so the crystal may be unstable against one.", "The values with spin–orbit coupling rest on a further run, with no atom moved. All the others leave it out. In our tests on six compounds, our DFT code and VASP differed by 0.01 eV per atom on average in the coupling's effect on the formation energy.", "The hull is built from a list of measured and predicted phases of these elements, in the same method. Most of those were relaxed by a learned potential and then loosely by DFT, which in a few left the potential's cell as it was.", "In our tests the cohesive energies of 22 transition metals missed by 0.4 eV per atom on average, and a compound carries its elements' errors in proportion.", "The states at the Fermi level are averaged over about 0.1 eV.", "A label such as Sr1 counts that element's sites, in the structure's order.", "The formation energy is relative to fcc Sr (ferromagnetic in r²SCAN, unlike the real metal; the moments lower that metal by about 8 meV per Sr atom), fcc Ir and α-Ga.", "Our list of phases has no other structure of this formula, so none was compared."], "values": {"formation_energy_eV_per_atom": -0.551, "energy_above_hull_meV_per_atom": 55, "cohesive_energy_eV_per_atom": 3.99, "band_gap_eV": 0.0, "states_at_fermi_level_per_eV_per_atom": 0.54, "unenhanced_sommerfeld_coefficient_mJ_per_K2_per_mol_of_atoms": 1.28, "density_g_per_cm3": 7.21, "volume_Å3_per_atom": 23.7, "magnetic_order": "none", "formation_energy_with_spin_orbit_eV_per_atom": -0.541, "band_gap_with_spin_orbit_eV": 0.0, "states_at_fermi_level_with_spin_orbit_per_eV_per_atom": 0.58, "dimensions_of_bonding": 3, "is_polar": false, "nearest_neighbours_Å": {"Ir–Ga": 2.46, "Sr–Ga": 3.23}, "neighbours": {"Sr1": "8 Ga (4 at 3.35, 2 at 3.40 and 2 at 3.45 Å), 4 Ir at 3.84 Å and 4 Sr at 3.98 Å", "Sr2": "8 Ga at 3.23 to 3.45 Å, 4 Ir (2 at 3.27 and 2 at 3.40 Å) and 3 Sr (1 at 3.53 and 2 at 3.98 Å)", "Ir": "4 Ga (2 at 2.46, 1 at 2.47 and 1 at 2.55 Å), 6 Sr (2 at 3.27, 2 at 3.40 and 2 at 3.84 Å) and 2 Ir at 3.51 Å", "Ga1": "3 Ir (2 at 2.46 and 1 at 2.55 Å) and 6 Sr (2 at 3.33, 1 at 3.38 and 3 at 3.45 Å)", "Ga2": "1 Ir at 2.47 Å, 2 Ga at 2.71 Å and 6 Sr at 3.23 to 3.40 Å"}, "lowest_mixture_of_other_formulas": [{"formula": "Sr3Ir2Ga3", "space_group": "Pnma", "share_of_atoms": 0.593, "formation_energy_eV_per_atom": -0.586, "structure_is_from": "Alexandria"}, {"formula": "SrGa2", "space_group": "P6/mmm", "share_of_atoms": 0.222, "formation_energy_eV_per_atom": -0.602, "structure_is_from": "the Materials Project"}, {"formula": "SrIr2Ga2", "space_group": "Fddd", "share_of_atoms": 0.185, "formation_energy_eV_per_atom": -0.674, "structure_is_by_analogy": true}], "energy_above_that_mixture_meV_per_atom": 55}, "structure": {"cell": {"a": 11.56, "b": 4.434, "c": 8.69, "beta": 106.69}, "sites": [["Sr", "2a", 0, 0, 0], ["Sr", "4i", 0.3897, 0, 0.3113], ["Ir", "4i", 0.3108, 0, 0.6591], ["Ga", "4i", 0.1282, 0, 0.4112], ["Ga", "4i", 0.2729, 0, 0.9243]], "relaxed_in": "r²SCAN", "before_relaxation": {"source": "a calculated one from the Alexandria database", "space_group": "C2/m", "cell": {"a": 11.48, "b": 4.507, "c": 8.666, "beta": 104.77}, "sites": [["Sr", "2a", 0, 0, 0], ["Sr", "4i", 0.3891, 0, 0.3091], ["Ir", "4i", 0.3069, 0, 0.6467], ["Ga", "4i", 0.12, 0, 0.4088], ["Ga", "4i", 0.2763, 0, 0.9211]]}}, "notes_on_the_results": {"notes": ["No lower state came from starting with parallel or opposed spins."]}, "run_times": {"relaxation_and_ground_state": ["The learned potential PET-MAD, first guess at the structure, which DFT may not use (9 atoms): 10 s on 4 vCPUs (AMD EPYC).", "Our DFT code, r²SCAN single point, 4 runs (9 atoms): from 14 s (180 k-points, light settings) to 28 s (50 k-points, spin-polarised) on 4 vCPUs (AMD EPYC), summing to 73 s.", "Our DFT code, r²SCAN single point, 8 runs: from 9 s (9 atoms, 180 k-points, spin-polarised, light settings) to 22 s (18 atoms, 90 k-points, spin-polarised, light settings) on 16 vCPUs (AMD EPYC), summing to 2.1 min.", "Our DFT code, r²SCAN relaxation (9 atoms, 192 k-points, 9 steps): 22 s on 16 vCPUs (AMD EPYC).", "Our DFT code, r²SCAN single point with band energies (9 atoms, 240 k-points, bands at 264 k-points): 22 s on 16 vCPUs (AMD EPYC).", "Our DFT code, r²SCAN single point with density of states (9 atoms, 108 k-points, 864-point k-mesh for the density of states): 13 s on 16 vCPUs (AMD EPYC).", "Our DFT code, r²SCAN+SOC single point with density of states (9 atoms, 108 k-points, 864-point k-mesh for the density of states): 42 s on 16 vCPUs (AMD EPYC).", "Together these used 66 vCPU-minutes."]}}